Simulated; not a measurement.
{"material": "amorphous SiO₂/largely crystalline HfO₂ with an oxide layer of 50% Ag and 50% Sn", "family": "dipole layers between amorphous silica and largely crystalline hafnia", "design": {"dopant": "Ag", "codopant": "Sn", "share": 50}, "added_cations_1e14_per_cm2": {"Ag": 3.63, "Sn": 3.63}, "method": "Learned potentials made this structure. NEP89 quenched the two films, and PET-MAD relaxed them, and then, with every mass set to 25 u, melted the middle of the stack at 5000 K, held it at 3200 K for 4.5 ps, cooled it to 1400 K in 9 ps and then to 100 K, and relaxed it. r²SCAN at 500 eV (PAW, Γ point, dipole correction) then relaxed it for up to 12 steps, towards 0.12 eV/Å. Atoms tagged 0 stayed where the potentials put them, and those tagged 2 moved as one body. The undoped stacks' and crystalline oxides' values were calculated beforehand in the DFT code, with the same PAW files. A threshold shift is the vacuum step of a blank, which is the same stack with a layer of HfO₂, less this stack's.", "check_against_measurements": "This method missed its check: for six elements, differences between mean shifts were 0.32 V off, where 0.25 was allowed and predicting no change gives 0.44. That supports a large change's direction, and not its size. The other quantities are unchecked. No measured shift was compared for Ag. No measured shift was compared for Sn.", "limits": "There is no silicon channel, gate metal or fixed charge, and the layer was put at the interface by hand. The potentials have no explicit long-range electrostatics. PET-MAD's energies favour large dipoles more than r²SCAN's do, so it probably exaggerates differences between layers. The slab's free faces can set its gap. The melt's height is fixed by an assumed volume for each oxide, which the added thickness mostly repeats.", "note": "This is one small glass. Its step scatters from glass to glass by 0.6 to 1.2 V, depending on the layer, so only the mean of many is a prediction. A state's shares are as the DFT code divides it among the atoms, and another division would give other shares.", "zero_of_the_shifts": "The blank only adds HfO₂ to HfO₂, which should shift nothing, yet its vacuum step lies 0.26 ± 0.05 V from that of the stack with no layer, for an unknown cause. So the zero of these shifts is unsure by about that much, and those from the blank were mostly more negative than the measured ones.", "threshold_shift_of_all_cells_V": {"mean": -0.548, "standard_error": 0.089, "cells": 108, "mean_from_the_stack_with_no_layer": -0.274}, "r2SCAN": {"vacuum_step_hafnia_less_silica_eV": -1.914, "slab_gap_eV": 2.118, "highest_filled_state_shares": {"Si": 0.02, "O": 0.4, "Hf": 0.01, "Sn": 0.0, "Ag": 0.56}, "lowest_empty_state_shares": {"Si": 0.03, "O": 0.52, "Hf": 0.08, "Sn": 0.16, "Ag": 0.21}, "threshold_shift_V": 0.753, "largest_force_left_eV_per_angstrom": 0.118, "dopants": {"Ag": {"effective_coordination_number": 2.61, "oxygen_bond_angstrom": 2.249, "share_of_its_oxygens_on_Si": 0.22, "share_of_its_oxygens_on_Hf": 0.78}, "Sn": {"effective_coordination_number": 4.77, "oxygen_bond_angstrom": 2.012, "share_of_its_oxygens_on_Si": 0.4, "share_of_its_oxygens_on_Hf": 0.7}}, "Si_O_Si_bridges": 41, "oxygens_on_one_Si": 14, "O_O_bonds": 0}, "structure_from_the_learned_potentials": {"cell_angstrom": [10.5, 10.5, 29.0], "elements": "Si Si O O Si O Si O Si Si O O O O O O Si O O Si O O Si O O O O O Si O O O O Si O O Si Si O O Si O Si Si O O Si Si O O O O O O Si O O O O O O O Si O O Si O Si Si O O Si O O O O O O Hf O Hf O O O Hf O O O O O O O Hf O O Hf O O O Hf O Hf Hf Hf Hf O Hf O Hf Hf O Hf O O O O O Hf O O Hf Hf O O Hf Hf O O O O O O O O O Hf Hf O O O Hf O Hf Hf Sn O O Sn O Ag O Ag Ag Sn O Ag O O O O Sn O", "tags": "010100001110000111011110010011111110011000011100010101100011100111101110222111122111211111221222111121221221211221212112212121111211122211211112111111111111111111", "positions_angstrom": [[4.026, 0.804, 6.018], [7.822, 3.25, 11.972], [7.85, 9.579, 5.172], [7.857, 6.455, 9.931], [6.425, 9.243, 5.93], [7.815, 1.216, 8.386], [9.622, 6.257, 5.847], [5.628, 2.714, 8.665], [4.77, 8.418, 10.3], [2.55, 2.744, 10.383], [9.976, 5.525, 11.4], [0.784, 2.546, 5.327], [5.471, 4.987, 5.378], [0.204, 5.222, 5.147], [9.85, 6.064, 7.466], [5.568, 7.698, 9.104], [6.804, 1.92, 9.478], [1.826, 10.218, 9.655], [6.724, 6.075, 7.439], [6.519, 6.391, 9.002], [10.195, 4.189, 9.326], [3.672, 3.855, 10.128], [10.382, 4.015, 10.931], [9.876, 7.841, 5.5], [8.093, 5.905, 5.338], [4.23, 9.926, 10.151], [2.8, 4.302, 5.266], [1.184, 4.244, 7.34], [8.455, 6.085, 11.414], [6.434, 0.712, 10.514], [1.429, 6.239, 9.255], [2.198, 2.125, 8.931], [2.976, 2.54, 15.483], [4.75, 4.039, 8.953], [5.657, 5.185, 9.619], [3.598, 0.368, 7.552], [8.024, 10.09, 8.296], [1.838, 7.011, 10.666], [2.041, 6.05, 11.929], [4.524, 2.376, 5.862], [1.084, 0.961, 5.63], [5.212, 10.276, 5.546], [9.383, 9.387, 5.742], [7.166, 9.853, 11.025], [9.446, 3.052, 11.822], [1.839, 7.768, 14.405], [1.238, 4.073, 5.728], [2.177, 0.593, 8.34], [4.113, 4.438, 7.519], [2.293, 10.304, 15.675], [6.049, 7.687, 5.531], [3.387, 7.582, 10.498], [2.629, 0.649, 5.15], [8.111, 9.39, 9.745], [3.492, 1.002, 15.637], [6.734, 9.429, 7.532], [9.28, 9.691, 7.347], [1.032, 0.646, 7.218], [7.415, 3.068, 10.397], [1.364, 3.46, 11.19], [0.64, 8.103, 10.954], [10.432, 10.447, 5.049], [4.257, 4.004, 5.962], [7.087, 2.452, 13.083], [7.557, 4.913, 12.123], [2.896, 10.446, 10.905], [8.297, 10.083, 12.165], [0.467, 5.274, 8.36], [8.045, 6.545, 18.689], [8.65, 10.332, 16.106], [3.087, 1.507, 11.272], [6.55, 6.152, 5.845], [5.466, 9.77, 23.139], [7.932, 8.351, 21.797], [2.917, 9.894, 23.252], [8.25, 5.123, 17.96], [10.351, 9.354, 13.991], [0.147, 1.114, 21.229], [0.612, 3.269, 15.767], [10.44, 9.921, 23.295], [9.768, 1.347, 22.942], [9.208, 10.134, 19.028], [0.161, 8.27, 21.224], [4.073, 6.339, 19.178], [9.535, 4.684, 22.81], [6.491, 10.029, 19.542], [0.642, 8.826, 17.252], [6.789, 1.226, 17.62], [1.004, 4.799, 14.604], [0.222, 4.809, 21.179], [3.028, 6.551, 23.18], [7.956, 4.499, 21.626], [5.165, 1.25, 19.057], [0.532, 3.01, 23.089], [8.401, 6.376, 23.27], [6.688, 9.955, 21.569], [9.11, 2.822, 18.897], [0.354, 1.625, 14.739], [5.415, 4.945, 21.205], [2.605, 6.148, 17.771], [5.496, 1.295, 21.334], [0.086, 10.408, 15.597], [4.171, 8.233, 22.691], [1.861, 3.006, 21.563], [4.946, 8.219, 19.023], [2.684, 8.26, 21.276], [1.573, 9.957, 21.646], [6.176, 3.23, 18.956], [4.223, 1.047, 22.943], [10.434, 1.333, 19.14], [4.024, 4.585, 13.786], [9.593, 8.026, 22.847], [0.341, 6.436, 23.151], [5.357, 8.263, 21.064], [2.762, 4.798, 21.336], [1.053, 3.015, 19.634], [5.749, 1.737, 23.951], [4.617, 4.299, 19.439], [1.243, 9.948, 19.543], [8.619, 2.956, 23.651], [6.897, 6.325, 21.753], [7.554, 3.172, 17.31], [8.007, 0.866, 22.221], [3.792, 2.579, 19.743], [4.291, 4.934, 22.845], [10.226, 4.568, 19.117], [6.017, 8.719, 11.377], [3.982, 0.875, 17.204], [3.638, 4.334, 17.667], [3.447, 3.011, 23.014], [9.214, 3.241, 16.203], [6.7, 6.768, 19.538], [2.464, 9.705, 12.252], [5.52, 6.763, 23.127], [2.701, 1.142, 21.422], [1.655, 6.461, 21.582], [2.503, 5.945, 13.829], [3.954, 10.033, 19.294], [5.979, 4.29, 23.631], [0.852, 4.828, 17.471], [2.443, 9.977, 17.865], [3.295, 5.992, 15.869], [10.362, 8.304, 19.057], [6.808, 2.804, 22.712], [3.225, 9.124, 13.965], [8.584, 7.871, 17.874], [4.372, 0.273, 14.485], [4.27, 4.167, 15.699], [1.279, 6.692, 19.352], [5.556, 5.794, 12.641], [3.259, 8.163, 17.672], [7.802, 1.111, 14.505], [0.306, 6.898, 15.861], [7.621, 9.857, 17.735], [6.052, 8.622, 17.36], [5.407, 7.847, 15.481], [6.129, 3.826, 16.13], [8.491, 7.357, 12.385], [0.864, 1.108, 17.403], [4.343, 7.495, 13.653], [9.825, 8.784, 12.242], [9.296, 6.472, 19.746]]}, "structure_after_r2SCAN": {"cell_angstrom": [10.5, 10.5, 29.0], "elements": "Si Si O O Si O Si O Si Si O O O O O O Si O O Si O O Si O O O O O Si O O O O Si O O Si Si O O Si O Si Si O O Si Si O O O O O O Si O O O O O O O Si O O Si O Si Si O O Si O O O O O O Hf O Hf O O O Hf O O O O O O O Hf O O Hf O O O Hf O Hf Hf Hf Hf O Hf O Hf Hf O Hf O O O O O Hf O O Hf Hf O O Hf Hf O O O O O O O O O Hf Hf O O O Hf O Hf Hf Sn O O Sn O Ag O Ag Ag Sn O Ag O O O O Sn O", "tags": "010100001110000111011110010011111110011000011100010101100011100111101110222111122111211111221222111121221221211221212112212121111211122211211112111111111111111111", "positions_angstrom": [[4.026, 0.804, 6.018], [7.833, 3.199, 11.976], [7.85, 9.579, 5.172], [7.839, 6.417, 9.939], [6.425, 9.243, 5.93], [7.815, 1.216, 8.386], [9.622, 6.257, 5.847], [5.628, 2.714, 8.665], [4.766, 8.414, 10.307], [2.546, 2.719, 10.399], [9.951, 5.499, 11.421], [0.784, 2.546, 5.327], [5.471, 4.987, 5.378], [0.204, 5.222, 5.147], [9.85, 6.064, 7.466], [5.566, 7.696, 9.112], [6.798, 1.913, 9.472], [1.828, 10.207, 9.651], [6.724, 6.075, 7.439], [6.506, 6.381, 9.0], [10.196, 4.195, 9.33], [3.684, 3.816, 10.147], [10.38, 4.002, 10.93], [9.876, 7.841, 5.5], [8.093, 5.905, 5.338], [4.226, 9.921, 10.163], [2.8, 4.302, 5.266], [1.184, 4.244, 7.34], [8.422, 6.037, 11.42], [6.428, 0.705, 10.51], [1.44, 6.237, 9.237], [2.192, 2.116, 8.944], [2.858, 2.299, 15.483], [4.738, 4.029, 8.954], [5.629, 5.187, 9.619], [3.598, 0.368, 7.552], [8.024, 10.09, 8.296], [1.837, 6.998, 10.647], [2.031, 6.008, 11.889], [4.524, 2.376, 5.862], [1.084, 0.961, 5.63], [5.212, 10.276, 5.546], [9.383, 9.387, 5.742], [7.157, 9.846, 11.018], [9.454, 3.013, 11.81], [1.826, 7.586, 14.375], [1.238, 4.073, 5.728], [2.177, 0.593, 8.34], [4.113, 4.438, 7.519], [2.212, 10.048, 15.663], [6.049, 7.687, 5.531], [3.38, 7.58, 10.5], [2.629, 0.649, 5.15], [8.106, 9.382, 9.743], [3.389, 0.764, 15.656], [6.734, 9.429, 7.532], [9.28, 9.691, 7.347], [1.032, 0.646, 7.218], [7.416, 3.046, 10.404], [1.362, 3.453, 11.194], [0.63, 8.081, 10.934], [10.432, 10.447, 5.049], [4.257, 4.004, 5.962], [7.126, 2.383, 13.094], [7.551, 4.856, 12.145], [2.881, 10.418, 10.912], [8.304, 10.066, 12.15], [0.467, 5.274, 8.36], [7.937, 6.202, 18.679], [8.565, 10.065, 16.109], [3.044, 1.477, 11.301], [6.55, 6.152, 5.845], [5.344, 9.4, 23.121], [7.81, 7.981, 21.778], [2.794, 9.524, 23.234], [8.143, 4.775, 17.962], [10.308, 9.147, 13.986], [0.025, 0.756, 21.217], [0.478, 3.128, 15.686], [10.317, 9.552, 23.277], [9.646, 0.977, 22.924], [9.084, 9.783, 19.034], [0.04, 7.889, 21.21], [3.939, 6.018, 19.171], [9.413, 4.315, 22.791], [6.369, 9.67, 19.524], [0.547, 8.471, 17.237], [6.679, 0.895, 17.621], [0.862, 4.666, 14.53], [0.089, 4.452, 21.157], [2.906, 6.181, 23.162], [7.834, 4.129, 21.607], [5.058, 0.916, 19.044], [0.41, 2.64, 23.071], [8.279, 6.007, 23.252], [6.566, 9.585, 21.551], [8.991, 2.46, 18.842], [0.278, 1.406, 14.774], [5.295, 4.578, 21.188], [2.498, 5.849, 17.736], [5.374, 0.925, 21.315], [0.003, 10.184, 15.603], [4.049, 7.863, 22.672], [1.739, 2.636, 21.545], [4.835, 7.892, 19.001], [2.562, 7.89, 21.258], [1.45, 9.587, 21.628], [6.068, 2.922, 18.914], [4.101, 0.677, 22.925], [10.302, 0.976, 19.135], [3.929, 4.356, 13.741], [9.471, 7.656, 22.829], [0.219, 6.067, 23.133], [5.228, 7.909, 21.045], [2.639, 4.428, 21.317], [0.917, 2.659, 19.624], [5.627, 1.367, 23.933], [4.508, 3.97, 19.397], [1.131, 9.572, 19.539], [8.496, 2.587, 23.633], [6.775, 5.955, 21.734], [7.438, 2.843, 17.27], [7.885, 0.497, 22.203], [3.688, 2.26, 19.734], [4.168, 4.564, 22.826], [10.115, 4.212, 19.085], [6.01, 8.719, 11.384], [3.856, 0.616, 17.225], [3.559, 4.05, 17.618], [3.325, 2.641, 22.996], [9.098, 3.01, 16.162], [6.576, 6.411, 19.509], [2.465, 9.656, 12.259], [5.398, 6.393, 23.109], [2.579, 0.772, 21.404], [1.532, 6.091, 21.564], [2.443, 5.758, 13.779], [3.842, 9.712, 19.273], [5.857, 3.92, 23.613], [0.769, 4.463, 17.452], [2.334, 9.659, 17.852], [3.19, 5.72, 15.836], [10.261, 7.946, 19.032], [6.686, 2.434, 22.693], [3.191, 8.938, 13.928], [8.471, 7.531, 17.866], [4.313, 0.071, 14.518], [4.165, 3.904, 15.643], [1.15, 6.328, 19.32], [5.49, 5.568, 12.598], [3.16, 7.846, 17.652], [7.754, 0.927, 14.479], [0.142, 6.73, 15.697], [7.522, 9.535, 17.718], [5.946, 8.308, 17.342], [5.327, 7.6, 15.443], [6.01, 3.511, 16.095], [8.441, 7.312, 12.389], [0.772, 0.712, 17.445], [4.303, 7.298, 13.599], [9.782, 8.719, 12.199], [9.169, 6.12, 19.753]]}, "run_times": ["melt and quench of 2 cells with the learned potential PET-MAD, 64 runs (162 atoms): 2,588 to 4,811 s each on 4 vCPUs (AMD EPYC, Intel Xeon).", "r²SCAN relaxation, 127 runs (162 atoms): 123 to 1,212 s each on 16 vCPUs (AMD EPYC, Intel Xeon).", "HSE06 single point, 3 runs (162 atoms): 427 to 565 s each on 16 vCPUs (AMD EPYC)."]}